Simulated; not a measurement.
{"formula": "VFeIrPt", "space_group": "Pmmm", "property": "magnetic ground state among collinear orders", "method": {"name": "r²SCAN", "program": "dft", "known_error": "On metals of V to Ni other than oxides and halides in our tests, it told rightly whether a magnet has a net moment or is an antiferromagnet in 82 of 96, made strong magnets' net moments 14% too large on average, and gave moments to 13 of 22 that have no magnetic order. Its competing phases and elements may have used any of our builds. Put on one zero, their energies agreed within 0.13 meV per atom in nine of ten, but about one magnetic run in fifty ended in another state."}, "notes": ["The moments are spins alone, and a site's is that within a sphere whose radius is about 0.4 of its atom's shortest bond.", "The values with spin–orbit coupling rest on a further run, with no atom moved and the spins started along c. All the others leave it out.", "Moments that are too large can reverse the polarisation's sign, as they do in iron.", "r²SCAN puts the magnetic metals Cr, Fe and Co too low in energy beside many of their compounds, so one that has been made can seem unstable, most of all where that element is among its competing phases.", "In our tests r²SCAN made most magnetic metals' net moments too large, a few by over half. A weak moment can be several times too large, and even a large one may not be real."], "caution": "Some of these results are doubtful; see the notes after them.", "values": {"magnetic_order": "ferrimagnetic", "kind_of_order_is_decided_in_this_method": true, "net_moment_μB_per_formula_unit": 1.73, "magnetisation_T": 0.37, "site_moments_μB": {"V": -1.58, "Fe": 3.1, "Ir": 0.37, "Pt": 0.15}, "spin_polarisation_at_fermi_level_percent": -75, "with_spin_orbit": {"sizes_of_spin_moments_μB": {"V": 1.56, "Fe": 3.09, "Ir": 0.36}, "net_spin_moment_μB_per_formula_unit": 1.72}, "without_it_on_the_same_k_points": {"sizes_of_spin_moments_μB": {"V": 1.58, "Fe": 3.1, "Ir": 0.37}, "net_spin_moment_μB_per_formula_unit": 1.73}, "list_of_orders": [{"order": "the ground state's order (spins opposed in all of the Fe–V pairs at 2.73 Å, none of the V–V pairs at 3.70 Å and none of the Fe–Fe pairs at 3.82 Å)", "energy_meV_per_magnetic_atom": 0}, {"order": "spins opposed in all of the Fe–V pairs at 2.73 Å, all of the V–V pairs at 3.70 Å and none of the Fe–Fe pairs at 3.82 Å (1.1 μB on V)", "energy_meV_per_magnetic_atom": 79}, {"order": "spins opposed in all of the Fe–Fe pairs at 3.82 Å (0.1 μB on V)", "energy_meV_per_magnetic_atom": 151}]}, "structure": {"cell": {"a": 3.693, "b": 3.824, "c": 3.896}, "sites": [["V", "1a", 0, 0, 0], ["Fe", "1g", 0, 0.5, 0.5], ["Ir", "1f", 0.5, 0.5, 0], ["Pt", "1d", 0.5, 0, 0.5]], "relaxed_in": "r²SCAN", "starting_structure": "a calculated one from the Alexandria database"}, "ground_state": {"method": "r²SCAN", "program": "dft", "energy_above_hull_meV_per_atom": 11}, "notes_on_the_results": {"notes": ["By their coarse meshes of k-points, the list's energies can be several meV off.", "The polarisation is averaged over about 0.1 eV, and is negative since it favours the minority spin.", "Spins are opposed in all of the Fe–V pairs at 2.73 Å and in none of the Fe–Fe pairs at 3.69 Å.", "This is the lowest state found from 12 collinear starts. The list's distances and energies, per V or Fe atom, are from rougher runs with fewer k-points, on the structure relaxed from parallel spins. Some spins of a parallel start turned over by themselves, so there is no relaxed parallel state to compare with. The list leaves out further states, from +205 up."]}}